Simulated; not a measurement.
{"formula": "CuGaTe2", "space_group": "R3m", "property": "Seebeck coefficient against doping and temperature", "of": {"carriers": "electrons"}, "method": {"name": "Boltzmann equation at a constant relaxation time, on HSE06's bands with spin–orbit coupling, as our own script fitted them to its levels and r²SCAN's", "program": "The DFT code and BoltzTraP2 26.3.1", "known_error": "In our tests on five undoped semimetals at 300 K, it had the wrong sign in two, and missed the measured coefficients by 8 to 79 μV/K, while it gave another, Fe₂VAl, a false gap of about 1 eV. In later tests with the DFT code on ScAs and WSi₂, whose bands overlap by over 1 eV, it had the right signs, and missed their small coefficients by up to 7 μV/K. Our only test on a doped crystal whose bands overlap by over 0.1 eV in r²SCAN was Cu₃SbSe₄, which is really a semiconductor, and there it missed measured coefficients by up to 370 μV/K."}, "notes": ["BoltzTraP2 interpolated the bands from 637 k-points that symmetry leaves distinct, and misses further points near the edges by about 3 meV.", "Each mass is that of one parabolic band with as many electrons and the same conductivity or Seebeck coefficient. Those are of the electrons alone, and count the undoped crystal's own among them.", "The values without an axis are for grains of all orientations side by side.", "While one sign of carrier conducts, the coefficient depends on how the relaxation time changes with energy, and not on its length. The second set of values has scattering in proportion to the density of states, which in doped crystals missed measurements by more, nearly always falling short, and sometimes had the wrong sign. Among undoped semimetals it had the measured sign in CoSi, NbP, NbAs, TaAs and ScAs, but on r²SCAN's bands not in Fe₂VAl.", "Doping only moves the Fermi level in the static crystal's bands, which is crude at 10²¹ per cm³. Phonon drag and polarons are left out, and whether the crystal can be so doped or so heated isn't calculated.", "The remaining notes are on the crystal's structure and ground state.", "r²SCAN+rVV10 puts Cu's and Ag's filled d levels too high, so such a compound's gap is typically 0.6 to 1.1 eV too narrow, and can close."], "caution": "Some of these results are doubtful; see the notes after them.", "structure": {"cell": {"a": 4.258, "c": 20.685}, "sites": [["Cu", "3a", 0, 0, 0], ["Ga", "3a", 0, 0, 0.4849], ["Te", "3a", 0, 0, 0.3617], ["Te", "3a", 0, 0, 0.8743]], "relaxed_in": "r²SCAN+rVV10", "starting_structure": "a calculated one from the Materials Project"}, "values": {"net_doping_per_cm3": [1e+18, 1e+19, 1e+20, 1e+21], "seebeck_coefficient_microvolt_per_K": {"300 K": [-46, -66, -113, -25], "600 K": [-63, -73, -125, -50], "900 K": [-66, -72, -112, -75]}, "seebeck_coefficient_with_scattering_by_density_of_states_microvolt_per_K": {"300 K": [-10, -19, -55, -3], "600 K": [-29, -34, -72, -11], "900 K": [-33, -36, -62, -26]}, "seebeck_coefficient_by_axis_microvolt_per_K": {"a": {"300 K": [-48, -71, -119, -26], "600 K": [-49, -61, -125, -52], "900 K": [-44, -51, -101, -77]}, "c": {"300 K": [-43, -58, -99, -22], "600 K": [-95, -101, -126, -47], "900 K": [-127, -129, -139, -71]}}, "conductivity_over_relaxation_time_1e18_per_ohm_m_s": {"300 K": [4.8, 5.0, 12, 88], "600 K": [9.8, 10, 15, 87], "900 K": [16, 16, 20, 85]}, "conductivity_over_relaxation_time_by_axis_1e18_per_ohm_m_s": {"a": {"300 K": [4.5, 4.8, 12, 93], "600 K": [10, 10, 15, 92], "900 K": [18, 18, 21, 90]}, "c": {"300 K": [5.4, 5.6, 12, 77], "600 K": [9.0, 9.3, 14, 76], "900 K": [13, 13, 17, 74]}}, "undoped_seebeck_coefficient_microvolt_per_K": {"300 K": -44, "600 K": -62, "900 K": -66}, "undoped_seebeck_coefficient_with_scattering_by_density_of_states_microvolt_per_K": {"300 K": -9, "600 K": -28, "900 K": -33}, "undoped_seebeck_coefficient_by_axis_microvolt_per_K": {"a": {"300 K": -46, "600 K": -48, "900 K": -44}, "c": {"300 K": -42, "600 K": -95, "900 K": -127}}, "undoped_conductivity_over_relaxation_time_1e18_per_ohm_m_s": {"300 K": 4.8, "600 K": 9.8, "900 K": 16}, "undoped_conductivity_over_relaxation_time_by_axis_1e18_per_ohm_m_s": {"a": {"300 K": 4.5, "600 K": 10, "900 K": 18}, "c": {"300 K": 5.3, "600 K": 8.9, "900 K": 13}}, "undoped_carriers_of_each_sign_per_cm3": {"300 K": 2.2e+19, "600 K": 5.3e+19, "900 K": 9.5e+19}, "fermi_level_above_the_conduction_band_bottom_eV": {"300 K": [0.02, 0.03, 0.09, 0.38], "600 K": [0.02, 0.02, 0.08, 0.37], "900 K": [0.01, 0.02, 0.06, 0.36]}, "conductivity_mass_in_electron_masses": {"300 K": [0.24, 0.24, 0.25, 0.32], "600 K": [0.26, 0.26, 0.26, 0.32], "900 K": [0.27, 0.27, 0.28, 0.33]}, "seebeck_mass_in_electron_masses": {"300 K": [0.82, 0.83, 1.0, 0.83], "600 K": [0.94, 0.94, 0.95, 0.85], "900 K": [0.91, 0.91, 0.9, 0.87]}, "highest_power_factor_over_relaxation_time_1e10_W_per_m_K2_s": {"300 K": 17, "600 K": 34, "900 K": 52}, "doping_at_that_power_factor_per_cm3": {"300 K": 2e+20, "600 K": 3e+20, "900 K": 5e+20}, "seebeck_coefficient_at_that_power_factor_microvolt_per_K": {"300 K": -96, "600 K": -110, "900 K": -106}, "with_a_coefficient_of_at_least_100_microvolt_per_K": {"highest_power_factor_over_relaxation_time_1e10_W_per_m_K2_s": {"300 K": 17}, "doping_at_that_power_factor_per_cm3": {"300 K": 1e+20}, "seebeck_coefficient_at_that_power_factor_microvolt_per_K": {"300 K": -101}}, "overlap_of_these_bands_eV": 0.06}, "ground_state": {"method": "r²SCAN+rVV10", "program": "dft", "energy_above_hull_meV_per_atom": 61, "magnetic_order": "none"}, "notes_on_the_results": {"notes": ["The bands are r²SCAN's, corrected by a fit to HSE06's own levels at 86 k-points. Near the edges the fit misses a point that is left out of it by about 28 meV, on average.", "The bands have an overlap of 0.06 eV, against an overlap of 0.31 eV in r²SCAN with spin–orbit coupling. A narrow gap or an overlap can change much with the method, and these results with it.", "Within 0.3 eV of their bottom, the conduction bands have minima at the zone-boundary point k = (0, 0.5, 1) (3 valleys), at a point near k = (0.04, 0.06, 0.04) (one valley, in one spin–orbit branch, 0.09 eV higher) and at a point near k = (0, 0.06, 0.13) (one valley, in one spin–orbit branch, 0.11 eV higher). Here k is in the reciprocal axes of the conventional cell. Near the valence band's top the fit misses one of HSE06's own levels by 71 meV. Near the conduction band's bottom the fit misses one of HSE06's own levels by 72 meV, so a valley there may be only the fit's, and the electrons' masses and coefficients may be well off. Valleys with a barrier of under 15 meV between them count as one. Where the coupling parts the spins, a valley that is named for a point may lie beside it.", "If the real crystal has a gap, even HSE06 may leave it too narrow or closed, since the structure was relaxed without one, which can move the bonds that set it.", "The undoped crystal's own electrons and holes change the coefficient by 10 μV/K or more up to 10²⁰ per cm³ at 300 K, up to 10²⁰ at 600 K and up to 10²⁰ at 900 K, and the second set's often at heavier doping and lower temperature too. Those values hang on the overlap, and on giving electrons and holes the same relaxation time.", "The undoped values hang on the overlap, and the coefficient above all on the assumption that electrons and holes have the same relaxation time.", "The highest power factor is sought among the dopings of 10¹⁷ to 10²¹ per cm³ that give the coefficient the carriers' own sign, and leave the Fermi level within 0.5 eV of the overlap. At 300 K its coefficient is under 100 μV/K in size, so the carriers' own conduction of heat would leave a poor thermoelectric.", "The remaining notes are on the crystal's structure and ground state.", "The crystal lies 61 meV per atom above another structure of this formula, a measured one (COD 1542204) in space group I-42d."]}, "run_times": {"this_property": ["r²SCAN single point, 2 runs (4 atoms): 5 s (108 k-points) and 26 s (2,048 k-points) on 4 vCPUs (Intel Xeon).", "r²SCAN single point with band energies, 2 runs (4 atoms, 500 k-points): 16 s (bands at 213 k-points) and 25 s (bands at 8 k-points) on 4 vCPUs (Intel Xeon).", "r²SCAN single point with band energies (4 atoms, 500 k-points, bands at 663 k-points): 13 s on 16 vCPUs (AMD EPYC).", "r²SCAN+SOC single point with band energies, 8 runs (4 atoms, 500 k-points): from 11 s (bands at 128 k-points) to 19 s (bands at 127 k-points) on 16 vCPUs (AMD EPYC), summing to 2.1 min.", "r²SCAN+SOC single point with band energies (4 atoms, 500 k-points, bands at 10 k-points): 24 s on 4 vCPUs (Intel Xeon).", "Gaussian-process model of a hybrid's correction to the bands, 5 runs: 2 to 3 s each on 4 vCPUs (Intel Xeon), summing to 11 s.", "HSE06+SOC single point with band energies, 4 runs (4 atoms, 64 k-points, light settings): from 66 s (bands at 22 k-points) to 90 s (bands at 18 k-points) on 16 vCPUs (AMD EPYC), summing to 5.2 min.", "BoltzTraP2, band interpolation and Boltzmann transport (4 atoms, 8 bands, 637 irreducible k-points): 28 s on 4 vCPUs (Intel Xeon).", "BoltzTraP2, band interpolation and search for valleys (4 atoms, 8 bands, 637 irreducible k-points): 28 s on 4 vCPUs (Intel Xeon).", "Together these used 2.2 vCPU-hours."]}}